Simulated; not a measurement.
{"material": "amorphous SiO₂/largely crystalline HfO₂ with an oxide layer of 50% Lu and 50% Tl", "family": "dipole layers between amorphous silica and largely crystalline hafnia", "design": {"dopant": "Tl", "codopant": "Lu", "share": 50}, "added_cations_1e14_per_cm2": {"Lu": 3.63, "Tl": 3.63}, "method": "Learned potentials made this structure. NEP89 quenched the two films, and PET-MAD relaxed them, and then, with every mass set to 25 u, melted the middle of the stack at 5000 K, held it at 3200 K for 4.5 ps, cooled it to 1400 K in 9 ps and then to 100 K, and relaxed it. r²SCAN at 500 eV (PAW, Γ point, dipole correction) then relaxed it for up to 12 steps, towards 0.12 eV/Å. Atoms tagged 0 stayed where the potentials put them, and those tagged 2 moved as one body. The undoped stacks' and crystalline oxides' values were calculated beforehand in the DFT code, with the same PAW files. A threshold shift is the vacuum step of a blank, which is the same stack with a layer of HfO₂, less this stack's.", "check_against_measurements": "This method missed its check: for six elements, differences between mean shifts were 0.32 V off, where 0.25 was allowed and predicting no change gives 0.44. That supports a large change's direction, and not its size. The other quantities are unchecked. No measured shift was compared for Lu. No measured shift was compared for Tl.", "limits": "There is no silicon channel, gate metal or fixed charge, and the layer was put at the interface by hand. The potentials have no explicit long-range electrostatics. PET-MAD's energies favour large dipoles more than r²SCAN's do, so it probably exaggerates differences between layers. The slab's free faces can set its gap. The melt's height is fixed by an assumed volume for each oxide, which the added thickness mostly repeats.", "note": "This is one small glass. Its step scatters from glass to glass by 0.6 to 1.2 V, depending on the layer, so only the mean of many is a prediction. A state's shares are as the DFT code divides it among the atoms, and another division would give other shares.", "zero_of_the_shifts": "The blank only adds HfO₂ to HfO₂, which should shift nothing, yet its vacuum step lies 0.26 ± 0.05 V from that of the stack with no layer, for an unknown cause. So the zero of these shifts is unsure by about that much, and those from the blank were mostly more negative than the measured ones.", "threshold_shift_of_all_cells_V": {"mean": -0.734, "standard_error": 0.084, "cells": 125, "mean_from_the_stack_with_no_layer": -0.454}, "r2SCAN": {"vacuum_step_hafnia_less_silica_eV": -1.544, "slab_gap_eV": 3.859, "highest_filled_state_shares": {"O": 0.78, "Si": 0.0, "Hf": 0.02, "Lu": 0.19, "Tl": 0.01}, "lowest_empty_state_shares": {"O": 0.4, "Si": 0.0, "Hf": 0.6, "Lu": 0.0, "Tl": 0.0}, "threshold_shift_V": -0.116, "largest_force_left_eV_per_angstrom": 0.108, "dopants": {"Lu": {"effective_coordination_number": 4.93, "oxygen_bond_angstrom": 2.186, "share_of_its_oxygens_on_Si": 0.41, "share_of_its_oxygens_on_Hf": 0.53}, "Tl": {"effective_coordination_number": 3.21, "oxygen_bond_angstrom": 2.687, "share_of_its_oxygens_on_Si": 0.31, "share_of_its_oxygens_on_Hf": 0.69}}, "Si_O_Si_bridges": 45, "oxygens_on_one_Si": 6, "O_O_bonds": 0}, "structure_from_the_learned_potentials": {"cell_angstrom": [10.5, 10.5, 29.0], "elements": "O O O O O O Si O O O O Si O Si O O O O O O Si Si O O O Si O O Si Si O O Si O O O Si Si O O O Si O Si O Si O O O O O Si Si Si O O Si Si O Si O Si O Si O O O Si O O O Si O Hf Hf O O Hf O Hf Hf O O Hf O O Hf O O O O O Hf Hf Hf O O O O O O Hf O Hf O O O Hf O Hf O Hf Hf Hf O O Hf O O O O O O Hf O O O O O O O O Hf O O O Hf Hf O O Hf Hf O O O O O Lu Lu Tl O O Lu Tl O Tl O Tl O Lu", "tags": "0111001010010010101010111001010000101100101101000110011100100100110111011222112211222222211111112221222212221112211111212111122211211221212221111111111111111111", "positions_angstrom": [[5.513, 0.102, 5.43], [9.853, 0.597, 9.765], [10.436, 6.409, 12.012], [6.211, 6.992, 10.111], [1.048, 9.253, 6.193], [4.401, 6.578, 8.318], [4.341, 3.508, 9.563], [0.268, 1.223, 5.389], [4.684, 0.037, 11.78], [9.171, 1.807, 7.375], [7.974, 6.078, 5.261], [3.853, 0.179, 13.15], [6.774, 4.021, 6.239], [9.333, 6.546, 8.002], [6.836, 1.513, 12.115], [2.059, 8.61, 8.507], [9.837, 8.907, 11.215], [5.366, 3.629, 8.321], [9.346, 6.777, 9.623], [2.837, 3.448, 8.88], [5.096, 7.704, 9.231], [8.251, 4.642, 6.039], [1.293, 5.122, 10.18], [7.221, 4.786, 11.368], [4.885, 2.277, 10.471], [6.03, 10.327, 8.444], [4.247, 4.987, 6.276], [6.476, 0.201, 9.913], [10.263, 1.562, 8.527], [2.469, 8.732, 10.038], [8.074, 7.434, 7.448], [4.642, 2.486, 6.022], [9.298, 1.867, 5.755], [9.106, 3.44, 5.317], [0.217, 0.731, 12.263], [2.879, 0.58, 5.929], [5.732, 1.024, 11.077], [1.436, 6.121, 11.431], [4.71, 0.629, 7.903], [7.489, 8.835, 5.334], [3.222, 9.309, 13.639], [4.408, 0.924, 6.313], [1.88, 7.535, 10.891], [1.273, 1.945, 12.613], [7.22, 0.104, 7.39], [4.093, 5.117, 12.272], [5.75, 8.758, 8.207], [9.016, 5.047, 7.428], [2.831, 7.26, 6.373], [1.575, 2.796, 11.254], [1.725, 10.058, 10.585], [1.318, 0.357, 6.309], [1.547, 7.996, 7.1], [1.496, 3.565, 9.835], [2.77, 1.42, 13.006], [2.559, 5.63, 12.51], [7.268, 7.373, 6.014], [4.265, 6.544, 6.696], [7.946, 7.223, 11.936], [5.257, 3.793, 6.708], [1.049, 0.831, 7.846], [6.673, 6.272, 11.47], [5.643, 7.14, 6.054], [7.098, 10.354, 5.778], [4.237, 4.698, 10.689], [4.067, 8.568, 10.137], [0.276, 7.023, 7.382], [0.144, 10.296, 10.942], [5.327, 6.217, 12.47], [0.213, 3.021, 9.048], [8.124, 0.929, 5.117], [9.376, 7.341, 11.155], [2.455, 1.989, 19.496], [0.444, 1.892, 23.453], [0.445, 7.147, 23.451], [5.697, 3.045, 23.874], [7.584, 3.509, 14.432], [5.816, 3.558, 18.317], [9.199, 8.296, 23.875], [9.196, 9.732, 22.347], [0.399, 0.68, 19.674], [0.628, 9.856, 18.206], [2.19, 8.294, 23.877], [7.444, 7.148, 23.456], [7.444, 0.642, 21.866], [3.944, 0.642, 21.864], [2.195, 4.481, 22.354], [5.695, 8.296, 23.883], [9.195, 5.854, 23.824], [5.677, 5.002, 20.145], [5.503, 2.846, 16.449], [4.198, 7.618, 18.834], [5.728, 8.907, 18.125], [2.325, 8.751, 18.455], [7.546, 0.716, 19.671], [9.22, 1.974, 19.925], [7.448, 3.369, 22.059], [3.945, 5.894, 21.869], [0.448, 5.885, 21.871], [8.9, 0.845, 15.411], [0.446, 3.359, 22.062], [3.944, 7.144, 23.455], [5.692, 0.604, 23.821], [2.194, 9.729, 22.346], [7.521, 4.702, 18.25], [0.445, 8.609, 22.053], [2.198, 5.852, 23.825], [5.696, 4.485, 22.35], [3.892, 10.152, 18.091], [3.981, 0.755, 19.801], [7.337, 10.116, 18.045], [5.694, 9.733, 22.352], [9.199, 4.483, 22.353], [7.604, 6.084, 19.73], [9.31, 7.156, 19.455], [9.197, 4.664, 20.256], [2.014, 3.551, 18.285], [5.721, 9.98, 20.181], [2.193, 3.041, 23.882], [0.374, 4.781, 18.249], [3.945, 3.367, 22.065], [9.188, 10.038, 20.227], [2.173, 4.694, 20.212], [3.816, 5.929, 19.761], [5.374, 8.659, 16.226], [9.194, 0.602, 23.819], [3.946, 8.616, 22.066], [0.444, 0.635, 21.868], [2.161, 3.463, 16.341], [5.527, 2.065, 19.598], [7.444, 5.895, 21.871], [7.544, 2.223, 18.059], [7.687, 2.266, 15.942], [9.195, 3.044, 23.879], [5.693, 5.854, 23.824], [6.786, 7.337, 18.557], [7.445, 1.898, 23.449], [0.336, 6.022, 19.826], [7.444, 8.616, 22.065], [2.194, 0.6, 23.818], [3.944, 1.894, 23.45], [9.236, 3.414, 18.513], [2.242, 10.0, 20.253], [0.405, 2.135, 18.092], [0.712, 2.743, 13.877], [4.428, 3.904, 13.302], [2.385, 0.935, 15.776], [0.463, 1.811, 15.849], [6.511, 3.438, 12.751], [9.181, 8.571, 17.149], [2.4, 8.145, 16.605], [4.81, 0.773, 14.364], [3.684, 2.545, 15.117], [7.54, 9.886, 13.782], [3.93, 4.526, 18.256], [9.732, 5.013, 14.589], [1.923, 7.165, 19.611], [4.116, 6.442, 15.845], [9.306, 3.314, 16.436], [3.549, 9.687, 15.692]]}, "structure_after_r2SCAN": {"cell_angstrom": [10.5, 10.5, 29.0], "elements": "O O O O O O Si O O O O Si O Si O O O O O O Si Si O O O Si O O Si Si O O Si O O O Si Si O O O Si O Si O Si O O O O O Si Si Si O O Si Si O Si O Si O Si O O O Si O O O Si O Hf Hf O O Hf O Hf Hf O O Hf O O Hf O O O O O Hf Hf Hf O O O O O O Hf O Hf O O O Hf O Hf O Hf Hf Hf O O Hf O O O O O O Hf O O O O O O O O Hf O O O Hf Hf O O Hf Hf O O O O O Lu Lu Tl O O Lu Tl O Tl O Tl O Lu", "tags": "0111001010010010101010111001010000101100101101000110011100100100110111011222112211222222211111112221222212221112211111212111122211211221212221111111111111111111", "positions_angstrom": [[5.513, 0.102, 5.43], [9.852, 0.606, 9.769], [10.436, 6.415, 12.0], [6.214, 6.99, 10.104], [1.048, 9.253, 6.193], [4.401, 6.578, 8.318], [4.339, 3.504, 9.565], [0.268, 1.223, 5.389], [4.685, 0.059, 11.861], [9.171, 1.807, 7.375], [7.974, 6.078, 5.261], [3.866, 0.255, 13.236], [6.774, 4.021, 6.239], [9.333, 6.546, 8.002], [6.845, 1.533, 12.102], [2.059, 8.61, 8.507], [9.856, 8.923, 11.214], [5.366, 3.629, 8.321], [9.346, 6.789, 9.619], [2.837, 3.448, 8.88], [5.097, 7.707, 9.232], [8.251, 4.642, 6.039], [1.308, 5.145, 10.158], [7.23, 4.813, 11.401], [4.852, 2.257, 10.468], [6.03, 10.327, 8.444], [4.247, 4.987, 6.276], [6.44, 0.182, 9.929], [10.263, 1.562, 8.527], [2.472, 8.749, 10.036], [8.074, 7.434, 7.448], [4.642, 2.486, 6.022], [9.298, 1.867, 5.755], [9.106, 3.44, 5.317], [0.224, 0.759, 12.268], [2.879, 0.58, 5.929], [5.716, 1.025, 11.095], [1.437, 6.139, 11.417], [4.71, 0.629, 7.903], [7.489, 8.835, 5.334], [3.273, 9.388, 13.783], [4.408, 0.924, 6.313], [1.881, 7.559, 10.898], [1.265, 1.978, 12.643], [7.22, 0.104, 7.39], [4.102, 5.142, 12.272], [5.75, 8.758, 8.207], [9.016, 5.047, 7.428], [2.831, 7.26, 6.373], [1.563, 2.844, 11.288], [1.735, 10.082, 10.58], [1.318, 0.357, 6.309], [1.547, 7.996, 7.1], [1.496, 3.578, 9.844], [2.756, 1.457, 13.046], [2.561, 5.641, 12.495], [7.268, 7.373, 6.014], [4.265, 6.544, 6.696], [7.946, 7.266, 11.927], [5.257, 3.793, 6.708], [1.049, 0.831, 7.846], [6.679, 6.3, 11.478], [5.643, 7.14, 6.054], [7.098, 10.354, 5.778], [4.262, 4.686, 10.703], [4.072, 8.584, 10.136], [0.276, 7.023, 7.382], [0.155, 10.316, 10.948], [5.318, 6.263, 12.457], [0.22, 3.019, 9.054], [8.124, 0.929, 5.117], [9.382, 7.362, 11.151], [2.482, 2.095, 19.605], [0.434, 1.998, 23.613], [0.435, 7.253, 23.611], [5.688, 3.151, 24.034], [7.538, 3.553, 14.499], [5.799, 3.648, 18.468], [9.189, 8.403, 24.036], [9.186, 9.838, 22.507], [0.385, 0.76, 19.815], [0.619, 9.928, 18.368], [2.18, 8.401, 24.037], [7.434, 7.254, 23.616], [7.434, 0.749, 22.026], [3.934, 0.749, 22.024], [2.185, 4.587, 22.514], [5.685, 8.402, 24.044], [9.185, 5.96, 23.984], [5.665, 5.082, 20.306], [5.481, 2.954, 16.59], [4.201, 7.75, 19.074], [5.73, 8.991, 18.298], [2.333, 8.845, 18.601], [7.532, 0.817, 19.829], [9.213, 2.07, 20.065], [7.438, 3.475, 22.22], [3.935, 6.0, 22.029], [0.438, 5.992, 22.032], [8.88, 0.965, 15.556], [0.436, 3.466, 22.222], [3.934, 7.251, 23.616], [5.682, 0.711, 23.981], [2.184, 9.836, 22.506], [7.506, 4.782, 18.4], [0.435, 8.716, 22.213], [2.188, 5.958, 23.986], [5.686, 4.591, 22.51], [3.901, 10.258, 18.24], [3.975, 0.852, 19.96], [7.357, 10.181, 18.235], [5.684, 9.839, 22.512], [9.189, 4.589, 22.513], [7.587, 6.165, 19.878], [9.293, 7.229, 19.608], [9.185, 4.743, 20.407], [2.013, 3.649, 18.403], [5.715, 10.082, 20.344], [2.183, 3.148, 24.042], [0.367, 4.858, 18.396], [3.935, 3.474, 22.225], [9.185, 10.139, 20.389], [2.162, 4.781, 20.367], [3.8, 6.02, 19.921], [5.395, 8.771, 16.387], [9.184, 0.708, 23.98], [3.936, 8.722, 22.227], [0.434, 0.742, 22.028], [2.15, 3.566, 16.455], [5.524, 2.16, 19.753], [7.434, 6.001, 22.032], [7.53, 2.31, 18.198], [7.678, 2.391, 16.072], [9.185, 3.15, 24.039], [5.683, 5.96, 23.984], [6.755, 7.387, 18.685], [7.435, 2.005, 23.609], [0.318, 6.1, 19.977], [7.434, 8.723, 22.225], [2.184, 0.706, 23.978], [3.934, 2.001, 23.61], [9.228, 3.501, 18.65], [2.238, 10.096, 20.406], [0.401, 2.217, 18.226], [0.697, 2.766, 13.918], [4.439, 3.955, 13.334], [2.391, 1.053, 15.863], [0.46, 1.914, 15.948], [6.519, 3.448, 12.774], [9.159, 8.664, 17.294], [2.446, 8.261, 16.747], [4.817, 0.911, 14.427], [3.689, 2.675, 15.206], [7.484, 9.992, 13.893], [3.924, 4.649, 18.396], [9.735, 5.017, 14.568], [1.905, 7.22, 19.682], [4.161, 6.572, 15.939], [9.293, 3.436, 16.555], [3.57, 9.812, 15.827]]}, "run_times": ["melt and quench of 2 cells with the learned potential PET-MAD, 64 runs (160 atoms): 1,968 to 5,215 s each on 4 vCPUs (AMD EPYC, Intel Xeon).", "r²SCAN relaxation, 125 runs (160 atoms): 128 to 1,288 s each on 16 vCPUs (AMD EPYC, Intel Xeon).", "HSE06 single point, 4 runs (160 atoms): 514 to 918 s each on 16 vCPUs (AMD EPYC, Intel Xeon)."]}